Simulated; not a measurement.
{"formula": "TiRhCu", "space_group": "C2/c", "property": "plasma frequency and Fermi velocity", "method": {"name": "r²SCAN", "program": "The DFT code and BoltzTraP2 26.3.1", "known_error": "In our tests on 28 metals, its plasma frequencies missed the measured ones by 13% in the median and were mostly too high, most of all in the magnets Fe and FeSn, at 1.7 and 2.6 times the measured."}, "notes": ["BoltzTraP2 interpolated the bands from 687 irreducible k-points. The sums over the Fermi surface are at 300 K, without spin–orbit coupling. The plasma frequency is Drude's, unscreened. All electrons are taken to have one mean free path λ, which isn't calculated. Correlations that make electrons heavier are left out."], "structure": {"cell": {"a": 4.725, "b": 7.876, "c": 4.786, "beta": 111.24}, "sites": [["Ti", "4e", 0, 0.117, 0.25], ["Rh", "4e", 0, 0.7855, 0.25], ["Cu", "4e", 0, 0.4489, 0.25]], "relaxed_in": "r²SCAN", "starting_structure": "a calculated one from the Alexandria database"}, "values": {"plasma_frequency_eV": 3.19, "rms_fermi_velocity_1e5_m_per_s": 3.58, "resistivity_times_mean_free_path_1e-16_ohm_m2": 18.8, "lowest_plasma_frequency_eV": 2.75, "highest_plasma_frequency_eV": 3.54, "resistivity_times_mean_free_path_along_best_axis_1e-16_ohm_m2": 16.1, "resistivity_times_mean_free_path_along_worst_axis_1e-16_ohm_m2": 23.5}, "ground_state": {"method": "r²SCAN", "program": "dft", "energy_above_hull_meV_per_atom": 44, "magnetic_order": "none"}, "notes_on_the_results": {"notes": ["The plasma frequency is 3.54 eV at 7° from the normal to the ab plane, 3.22 at 7° from a and 2.75 along b, with a root mean square of 3.19. On their own k-mesh, these sums have 0.42 states per eV and atom at the Fermi level.", "The resistivity times λ is 16.1 × 10⁻¹⁶ Ω m² at 4° from the normal to the ab plane, 18.1 at 4° from a and 23.5 along b, with a harmonic mean of 18.8."]}, "run_times": {"this_property": ["r²SCAN single point with band energies (6 atoms, 525 k-points, bands at 256 k-points): 24 s on 4 vCPUs (AMD EPYC).", "r²SCAN single point with band energies, 2 runs (6 atoms, 525 k-points): 23 s (bands at 320 k-points) and 27 s (bands at 687 k-points) on 16 vCPUs (Intel Xeon).", "BoltzTraP2, band interpolation and Boltzmann transport, 2 runs (6 atoms, 4 bands): 5 s (256 irreducible k-points) and 6 s (687 irreducible k-points) on 4 vCPUs (AMD EPYC).", "Together these used 16 vCPU-minutes."]}}